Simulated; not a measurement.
{"formula": "Na3NbO4", "space_group": "C2/m", "property": "phonon spectrum", "method": {"name": "harmonic phonons by finite displacements in r²SCAN", "program": "The DFT code for the forces and phonopy 4.13 for the interpolation, with our own scripts for the force constants and sums", "known_error": "In our tests of r²SCAN on insulators without moments, the highest optical frequency at Γ, without any longitudinal shift, was typically 1.3% from the measured one (91 crystals) and the entropy at 298 K 1.2% (62), with nine in ten within about 6 and 4%, but one soft polar mode was 30% too low."}, "notes": ["The force constants are from frozen waves at 6 distinct wavevectors, on a superlattice that is at least 11 Å across.", "The LO–TO splitting is from Born charges and ε∞ found by perturbation theory with r²SCAN.", "The sums over the modes are given whether or not the crystal survives to each temperature, and leave out anharmonicity and thermal expansion.", "An instability between the calculated wavevectors could be missed, as could a weak one to a uniform strain.", "The Debye temperature is that of a Debye spectrum with the same mean frequency, and can lie far from the usual one, which rests on the sound waves.", "The dispersion's lines are in the reciprocal axes of the conventional cell, and run from Γ up to the wave that doubles the primitive cell. A point with * is interpolated, which is least sure for the lowest branches, and can make a real mode imaginary. At ζ = 0 the longitudinal modes have their shift for that direction. Only the lowest and the highest modes are listed, and … stands for the rest.", "Wavevectors q are in the reciprocal axes of the conventional cell. After ≡ comes the shortest equivalent one.", "The remaining notes are on the crystal's structure and ground state.", "In a wide-gap oxide of Ti, V, Nb, Ta, Mo or W, the gap in r²SCAN is typically 0 to 15% below the measured edge of absorption, by our tests."], "structure": {"cell": {"a": 11.077, "b": 12.959, "c": 5.717, "beta": 109.3}, "sites": [["Na", "2a", 0, 0, 0], ["Na", "2b", 0, 0.5, 0], ["Na", "4f", 0.25, 0.25, 0.5], ["Na", "4g", 0, 0.2408, 0], ["Na", "4h", 0, 0.124, 0.5], ["Na", "8j", 0.2456, 0.3734, 0.0203], ["Nb", "4h", 0, 0.3662, 0.5], ["Nb", "4i", 0.2388, 0, 0.47], ["O", "4i", 0.1546, 0, 0.7074], ["O", "4i", 0.3872, 0, 0.3016], ["O", "8j", 0.1042, 0.271, 0.7258], ["O", "8j", 0.1202, 0.3881, 0.3092], ["O", "8j", 0.1455, 0.1082, 0.2682]], "relaxed_in": "r²SCAN", "starting_structure": "a measured one from the Crystallography Open Database"}, "values": {"has_imaginary_modes": false, "highest_frequency_cm-1": 781, "optical_frequencies_at_gamma_cm-1": [55, 100, 104, 110, 116, 119, 121, 127, 134, 136, 142, 150, 153, 165, 169, 173, 174, 179, 179, 186, 191, 196, 198, 210, 214, 214, 217, 217, 221, 222, 230, 232, 232, 239, 240, 253, 257, 257, 265, 266, 269, 274, 275, 278, 282, 289, 294, 295, 302, 303, 306, 312, 314, 320, 329, 335, 335, 349, 351, 357, 360, 362, 377, 378, 387, 392, 394, 415, 423, 428, 431, 437, 438, 440, 443, 448, 462, 491, 496, 511, 532, 562, 562, 618, 630, 641, 657, 665, 699, 725, 732, 747, 774], "frequencies_at_zone_boundary_cm-1": {"q = (1/2, 1/2, 1/2)": [48, 91, 98, 108, 110, 114, 115, 121, 125, 132, 133, 134, 134, 140, 141, 149, 154, 157, 166, 173, 176, 180, 181, 187, 188, 195, 200, 201, 202, 211, 213, 217, 226, 230, 235, 239, 240, 241, 243, 245, 253, 260, 265, 270, 275, 277, 280, 281, 288, 292, 302, 304, 310, 310, 311, 320, 323, 331, 336, 342, 349, 354, 356, 359, 372, 376, 379, 382, 389, 391, 400, 423, 428, 428, 439, 441, 444, 447, 458, 464, 483, 503, 518, 544, 584, 586, 628, 637, 650, 665, 705, 725, 734, 734, 747, 769], "q = (1, 0, 0) ≡ (0, 1, 0)": [48, 67, 76, 85, 93, 100, 102, 110, 118, 124, 134, 136, 138, 149, 152, 153, 157, 160, 168, 170, 171, 181, 182, 193, 193, 197, 203, 206, 211, 212, 213, 224, 226, 229, 236, 237, 238, 245, 254, 255, 258, 269, 269, 272, 280, 283, 284, 288, 289, 289, 302, 304, 305, 311, 316, 319, 321, 323, 327, 345, 345, 350, 350, 356, 372, 372, 373, 377, 409, 414, 415, 416, 425, 426, 438, 446, 449, 450, 452, 465, 487, 502, 536, 537, 564, 611, 624, 638, 640, 651, 703, 705, 744, 747, 751, 781], "q = (1/2, 1/2, 0)": [50, 60, 70, 81, 84, 102, 104, 113, 119, 126, 134, 135, 138, 141, 151, 156, 158, 160, 168, 170, 175, 179, 179, 191, 194, 196, 201, 203, 212, 215, 216, 221, 228, 231, 234, 239, 242, 246, 251, 254, 260, 262, 268, 276, 276, 280, 284, 285, 292, 299, 300, 302, 306, 312, 315, 316, 323, 325, 329, 345, 348, 353, 357, 357, 365, 367, 380, 394, 402, 412, 414, 426, 428, 431, 436, 438, 444, 448, 449, 464, 501, 512, 515, 531, 569, 603, 624, 635, 645, 654, 694, 710, 739, 739, 759, 778], "q = (0, 0, 1/2)": [59, 76, 78, 96, 112, 114, 118, 120, 122, 129, 131, 138, 141, 142, 145, 147, 151, 159, 165, 176, 179, 182, 191, 195, 197, 198, 199, 203, 208, 211, 218, 219, 227, 228, 228, 239, 240, 242, 246, 248, 250, 258, 264, 269, 270, 280, 285, 285, 289, 294, 296, 305, 306, 307, 309, 317, 320, 333, 335, 335, 346, 353, 356, 356, 370, 372, 377, 378, 396, 396, 399, 406, 430, 432, 433, 439, 445, 447, 454, 462, 497, 501, 519, 540, 568, 608, 624, 641, 641, 663, 674, 731, 731, 742, 766, 768], "q = (1, 0, 1/2)": [60, 97, 101, 109, 113, 114, 114, 116, 127, 128, 130, 136, 137, 138, 139, 140, 155, 159, 163, 168, 176, 181, 182, 188, 195, 196, 198, 203, 203, 211, 213, 217, 218, 219, 228, 234, 234, 236, 250, 252, 253, 263, 264, 267, 270, 279, 282, 284, 284, 292, 295, 300, 309, 313, 318, 321, 324, 336, 336, 341, 354, 357, 359, 361, 368, 373, 377, 387, 391, 398, 410, 421, 426, 433, 435, 439, 442, 450, 454, 466, 495, 495, 511, 565, 567, 589, 630, 641, 650, 686, 704, 711, 723, 732, 747, 771]}, "dispersion_cm-1": {"(ζ, 0, 0)": {"ζ = 0": [0, 0, 0, 60, 100, 104, 110, 117, 121, 127, 130, 134, 136, 143, 150, 153, 165, "…", 706, 725, 732, 771, 774], "ζ = 1/2*": [45, 55, 61, 88, 93, 96, 106, 115, 122, 123, 131, 133, 139, 144, 146, "…", 702, 738, 739, 759, 778], "ζ = 1": [48, 67, 76, 85, 93, 101, 102, 110, 118, 124, 134, 136, 138, 149, 152, "…", 705, 744, 747, 751, 781]}, "(0, ζ, 0)": {"ζ = 0": [0, 0, 0, 55, 100, 104, 110, 117, 119, 127, 129, 136, 142, 144, 153, 157, 166, "…", 708, 732, 747, 765, 774], "ζ = 1/2*": [41, 48, 54, 76, 90, 102, 103, 110, 123, 126, 132, 138, 140, 147, 154, "…", 706, 736, 747, 758, 779], "ζ = 1": [48, 67, 76, 85, 93, 101, 102, 110, 118, 124, 134, 136, 138, 149, 152, "…", 705, 744, 747, 751, 781]}, "(0, 0, ζ)": {"ζ = 0": [0, 0, 0, 62, 100, 104, 110, 117, 121, 127, 131, 134, 136, 143, 150, 153, 165, "…", 725, 732, 741, 768, 774], "ζ = 1/4*": [40, 45, 62, 92, 99, 106, 114, 119, 126, 129, 131, 133, 138, 144, 146, "…", 730, 731, 742, 767, 771], "ζ = 1/2": [59, 76, 78, 96, 112, 114, 118, 120, 122, 129, 131, 138, 141, 142, 145, "…", 731, 731, 742, 766, 768]}}, "density_of_states": {"bin_width_cm-1": 40, "percent_of_modes": [0, 2, 6, 10, 9, 11, 10, 10, 8, 6, 7, 5, 3, 1, 2, 2, 2, 2, 3, 1]}, "mean_frequency_cm-1": 323, "mean_frequency_by_element_cm-1": {"Na": 215, "Nb": 251, "O": 422}, "debye_temperature_of_the_mean_frequency_K": 619, "widest_gap_cm-1": 13, "branch_groups": [{"branches": 80, "range_cm-1": [0, 470], "kinetic_energy_percent": {"Na": 45, "O": 42, "Nb": 13}}, {"branches": 16, "range_cm-1": [483, 781], "kinetic_energy_percent": {"O": 88, "Nb": 11}}], "zero_point_energy_meV_per_atom": 60.0, "vibrational_free_energy_meV_per_atom": {"50 K": 60, "100 K": 58, "200 K": 49, "298 K": 32, "600 K": -59, "1000 K": -236}, "vibrational_entropy_J_per_K_mol_atoms": {"50 K": 1.1, "100 K": 4.7, "200 K": 13.3, "298 K": 20.6, "600 K": 36.0, "1000 K": 48.3}, "isochoric_heat_capacity_J_per_K_mol_atoms": {"50 K": 2.6, "100 K": 8.5, "200 K": 16.4, "298 K": 20.0, "600 K": 23.5, "1000 K": 24.4}, "isochoric_specific_heat_at_298_K_J_per_g_K": 0.708, "mean_on_site_force_constant_N_per_m": {"Na": 71, "Nb": 534, "O": 195}, "rms_displacement_along_one_axis_at_298_K_Å": {"Na": 0.116, "Nb": 0.069, "O": 0.083}, "rms_displacement_along_one_axis_at_0_K_Å": {"Na": 0.064, "Nb": 0.034, "O": 0.056}, "rms_displacement_by_axis_at_298_K_Å": {"Na": {"a": 0.124, "b": 0.108, "c": 0.123}, "Nb": {"a": 0.063, "b": 0.067, "c": 0.075}, "O": {"a": 0.084, "b": 0.082, "c": 0.084}}}, "ground_state": {"method": "r²SCAN", "program": "dft", "energy_above_hull_meV_per_atom": 0, "magnetic_order": "none"}, "notes_on_the_results": {"notes": ["The optical frequencies at Γ are without the shift of the longitudinal modes, which takes none above the highest.", "The zone's boundary is listed only where a wave doubles the cell. The softest mode there has 79% of its kinetic energy on Na, 11% on Nb and 10% on O. Na moves furthest."]}, "run_times": {"this_property": ["r²SCAN single point (32 atoms, 32 k-points): 25 s on 4 vCPUs (AMD EPYC).", "r²SCAN single point, 243 runs: from 8 s (32 atoms, 32 k-points) to 31 s (64 atoms, 16 k-points) on 16 vCPUs (AMD EPYC), summing to 75 min.", "r²SCAN DFPT permittivity and Born charges with their ground state (32 atoms, 32 k-points, further k-points of its own for the field's response): 15 s on 16 vCPUs (AMD EPYC).", "phonopy, phonon spectrum and thermal properties from given force constants (32 atoms): 10 s on 4 vCPUs (AMD EPYC).", "phonopy, phonon density of states from given force constants (32 atoms): 5 s on 4 vCPUs (AMD EPYC).", "phonopy, phonon dispersion from given force constants (32 atoms): 2 s on 4 vCPUs (AMD EPYC).", "Together these used 20 vCPU-hours."]}}